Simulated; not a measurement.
{"formula": "RbCaCuCl4", "space_group": "P2_1/m", "property": "effective masses", "method": {"name": "r²SCAN+rVV10 without spin–orbit coupling or phonons, as the bare bands' conductivity masses, averaged over each edge's carriers at 300 K", "program": "The DFT code and BoltzTraP2 26.3.1", "known_error": "We have no test on bands as narrow as its holes', whose masses depend strongly on the functional, and whose real carriers often hop as small polarons, while in our tests the electrons' masses of 12 semiconductors were 8% off HSE06's."}, "notes": ["A carrier's mass is the harmonic mean over directions.", "The distance to the next band is the least at one k-point, among the states within 0.1 eV of the edge.", "Values are capped at 50 mₑ. A heavier mass is only rough, and the interpolation's noise can make it far too light.", "Coordinates of k are in the reciprocal axes of the conventional cell.", "The remaining notes are on the crystal's structure and ground state.", "r²SCAN binds monovalent Cu in halides too weakly against divalent Cu and the metal, by 0.3 to 0.5 eV for each Cu atom in our tests against measurement. So it makes the real CuCl, CuBr and CuI unstable, and halides with less Cu too stable.", "r²SCAN+rVV10 puts Cu's and Ag's filled d levels too high, so such a compound's gap is typically 1 to 2 eV too narrow, and can close."], "structure": {"cell": {"a": 6.328, "b": 6.775, "c": 8.807, "beta": 110.3}, "sites": [["Rb", "2e", 0.2328, 0.25, 0.0537], ["Ca", "2e", 0.2266, 0.25, 0.5546], ["Cu", "2e", 0.7749, 0.25, 0.677], ["Cl", "2e", 0.5431, 0.25, 0.4143], ["Cl", "2e", 0.5882, 0.25, 0.8532], ["Cl", "4f", 0.0282, 0.5087, 0.7095]], "relaxed_in": "r²SCAN+rVV10", "starting_structure": "a calculated one from the Alexandria database"}, "values": {"electron_mass_mₑ": 0.46, "electron_masses_by_direction_mₑ": {"at 5° from c": 0.4, "along b": 0.45, "at 5° from the normal to the bc plane": 0.53}, "electron_density_of_states_mass_mₑ": 0.45, "effective_density_of_conduction_states_at_300_K_per_cm3": 7.5e+18, "conduction_bottom_at": "Γ", "distance_to_the_next_conduction_band_eV": 1.05, "hole_mass_mₑ": 4.3, "hole_masses_by_direction_mₑ": {"along b": 1.6, "at 3° from a": 18, "at 3° from the normal to the ab plane": "over 50"}, "hole_density_of_states_mass_mₑ": 7.0, "effective_density_of_valence_states_at_300_K_per_cm3": 4.7e+20, "valence_top_at": "zone-boundary point k = (0.5, 0, 0)", "distance_to_the_next_valence_band_eV": 0.04}, "ground_state": {"method": "r²SCAN+rVV10", "program": "dft", "energy_above_hull_meV_per_atom": 38, "magnetic_order": "none"}, "notes_on_the_results": {"notes": ["Holes, whose edge lies at the zone-boundary point k = (0.5, 0, 0): 1.59 mₑ along b, 18.0 at 3° from a and 98 at 3° from the normal to the ab plane, with a harmonic mean of 4.33. Their density-of-states mass, with all bands and valleys, is 7.01 mₑ. At the edge's own wavevector, the next band lies 0.12 eV lower. Among the states within 0.1 eV of the edge, that vertical distance falls to about 0.04 eV."]}, "run_times": {"this_property": ["r²SCAN+rVV10 single point with band energies, 6 runs (14 atoms, 24 k-points): from 7 s (bands at 50 k-points) to 26 s (bands at 218 k-points) on 16 vCPUs (Intel Xeon), summing to 1.7 min.", "BoltzTraP2, band interpolation and Boltzmann transport (14 atoms, 7 bands, 419 irreducible k-points): 21 s on 4 vCPUs (AMD EPYC).", "Together these used 29 vCPU-minutes."]}}